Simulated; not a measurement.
{"formula": "Cs4ZrO4", "space_group": "P2_1/c", "property": "electric field gradients and quadrupole couplings", "method": {"name": "r²SCAN+rVV10", "program": "dft", "known_error": "In our tests on 74 crystals, 83 quadrupole couplings of various elements lay typically 10% from the measured ones, and within 25% four times in five, though small ones can be far off."}, "notes": ["The gradients are for atoms at rest. Vzz is the tensor's principal value of largest size. A coupling is the size of eQVzz/h, for the isotope's tabulated quadrupole moment Q (Stone, IAEA, INDC(NDS)-0833, 2021). A site's number counts its element's sites in the structure's order.", "The remaining notes are on the crystal's structure and ground state.", "The gap in r²SCAN+rVV10 is typically 20 to 30% too narrow, by our tests."], "caution": "Some of these results are doubtful; see the notes after them.", "structure": {"cell": {"a": 7.136, "b": 19.709, "c": 7.097, "beta": 112.64}, "sites": [["Cs", "4e", 0.1524, 0.0836, 0.2222], ["Cs", "4e", 0.2, 0.2173, 0.674], ["Cs", "4e", 0.2821, 0.0162, 0.7525], ["Cs", "4e", 0.3238, 0.6877, 0.3296], ["Zr", "4e", 0.2459, 0.6226, 0.8056], ["O", "4e", 0.0776, 0.6913, 0.6115], ["O", "4e", 0.0904, 0.595, 0.9724], ["O", "4e", 0.2872, 0.5481, 0.6387], ["O", "4e", 0.5018, 0.6661, 0.9875]], "relaxed_in": "r²SCAN+rVV10", "starting_structure": "a measured one from the Crystallography Open Database"}, "values": {"sites": {"Cs1": {"Vzz_1e21_V_per_m2": 12.1, "asymmetry": 0.38, "isotope": "133Cs", "quadrupole_coupling_size_MHz": 1.0, "highest_NQR_line_MHz": 0.212}, "Cs2": {"Vzz_1e21_V_per_m2": -12.2, "asymmetry": 0.43, "isotope": "133Cs", "quadrupole_coupling_size_MHz": 1.01, "highest_NQR_line_MHz": 0.212}, "Cs3": {"Vzz_1e21_V_per_m2": -11.9, "asymmetry": 0.64, "isotope": "133Cs", "quadrupole_coupling_size_MHz": 0.986, "highest_NQR_line_MHz": 0.202}, "Cs4": {"Vzz_1e21_V_per_m2": 12.4, "asymmetry": 0.58, "isotope": "133Cs", "quadrupole_coupling_size_MHz": 1.03, "highest_NQR_line_MHz": 0.213}, "Zr": {"Vzz_1e21_V_per_m2": -4.03, "asymmetry": 0.92, "isotope": "91Zr", "quadrupole_coupling_size_MHz": 17.2, "highest_NQR_line_MHz": 4.6}, "O1": {"Vzz_1e21_V_per_m2": -1.47, "asymmetry": 0.87, "Vzz_axis": "towards a neighbouring Zr", "isotope": "17O", "quadrupole_coupling_size_MHz": 0.91, "highest_NQR_line_MHz": 0.246}, "O2": {"Vzz_1e21_V_per_m2": -1.51, "asymmetry": 0.62, "Vzz_axis": "at 21° to its shortest bond (to Zr)", "isotope": "17O", "quadrupole_coupling_size_MHz": 0.937, "highest_NQR_line_MHz": 0.264}, "O3": {"Vzz_1e21_V_per_m2": -2.05, "asymmetry": 0.6, "Vzz_axis": "towards a neighbouring Zr", "isotope": "17O", "quadrupole_coupling_size_MHz": 1.27, "highest_NQR_line_MHz": 0.359}, "O4": {"Vzz_1e21_V_per_m2": -1.96, "asymmetry": 0.18, "Vzz_axis": "at 18° to its shortest bond (to Zr)", "isotope": "17O", "quadrupole_coupling_size_MHz": 1.21, "highest_NQR_line_MHz": 0.361}}}, "ground_state": {"method": "r²SCAN+rVV10", "program": "dft", "energy_above_hull_meV_per_atom": 0, "magnetic_order": "none"}, "notes_on_the_results": {"notes": ["By Löwdin's projections, O2's p orbital along the axis of Vzz holds 1.63 electrons, and the two across it 1.64 each on average; O3's p orbital along the axis of Vzz holds 1.63 electrons, and the two across it 1.65 each on average; O4's p orbital along the axis of Vzz holds 1.64 electrons, and the two across it 1.65 each on average. These counts move charge from anions to cations, so they compare only between sites with like neighbours, and to about 0.03 electron. In our tests an imbalance of under 0.2 electron followed the gradient poorly.", "Where the asymmetry is near 1, Vzz's sign and axis say little."]}, "run_times": {"this_property": ["r²SCAN+rVV10 single point with electric field gradients (36 atoms, 60 k-points): 29 s on 16 vCPUs (AMD EPYC).", "r²SCAN+rVV10 single point (36 atoms, 60 k-points): 57 s on 16 vCPUs (AMD EPYC).", "Together these used 23 vCPU-minutes."]}}